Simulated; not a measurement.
{"formula": "YScZr2Sb2", "space_group": "I4mm", "property": "electric field gradients and quadrupole couplings", "method": {"name": "r²SCAN", "program": "dft", "known_error": "In our tests on 74 crystals, none a known magnet or with a U, 83 quadrupole couplings lay typically 10% from the measured ones, but small ones can be far off, and in four salts with nearly degenerate d orbitals Fe's Mössbauer splittings were mostly 1.6 to 3 times too large."}, "notes": ["The gradients are for atoms at rest. Vzz is the tensor's principal value of largest size. A coupling is the size of eQVzz/h, for the isotope's tabulated quadrupole moment Q (Stone, IAEA, INDC(NDS)-0833, 2021). A site's number counts its element's sites in the structure's order.", "Spin–orbit coupling is left out, which can move the gradients at and beside Sb. In our tests it moved some heavy elements' by next to nothing, and Bi's in Bi₂Se₃ by over half.", "The gradients are those of the magnetic state, whose order, uneven filling of the orbitals or slight distortion can give a site a gradient or an asymmetry that the structure's symmetry forbids. Where it makes a site's atoms differ, the largest is given. An NQR line leaves out the hyperfine field of that order, which would split it."], "caution": "Some of these results are doubtful; see the notes after them.", "values": {"sites": {"Y": {"Vzz_1e21_V_per_m2": -4.5, "asymmetry": 0.0}, "Sc": {"Vzz_1e21_V_per_m2": -2.48, "asymmetry": 0.0, "isotope": "45Sc", "quadrupole_coupling_size_MHz": 13.2, "highest_NQR_line_MHz": 2.83}, "Zr": {"Vzz_1e21_V_per_m2": -1.4, "asymmetry": 0.97, "isotope": "91Zr", "quadrupole_coupling_size_MHz": 5.96, "highest_NQR_line_MHz": 1.59}, "Sb1": {"Vzz_1e21_V_per_m2": 6.09, "asymmetry": 0.0, "Vzz_axis": "along c (towards a neighbouring Sc)", "isotope": "121Sb", "quadrupole_coupling_size_MHz": 79.9, "highest_NQR_line_MHz": 24.0}, "Sb2": {"Vzz_1e21_V_per_m2": -3.82, "asymmetry": 0.0, "Vzz_axis": "along c (towards a neighbouring Y)", "isotope": "121Sb", "quadrupole_coupling_size_MHz": 50.1, "highest_NQR_line_MHz": 15.0}}}, "structure": {"cell": {"a": 4.227, "c": 16.346}, "sites": [["Y", "2a", 0, 0, 0], ["Sc", "2a", 0, 0, 0.3509], ["Zr", "4b", 0, 0.5, 0.1796], ["Sb", "2a", 0, 0, 0.5422], ["Sb", "2a", 0, 0, 0.814]], "relaxed_in": "r²SCAN", "starting_structure": "a calculated one from the Open Quantum Materials Database"}, "ground_state": {"method": "r²SCAN", "program": "dft", "energy_above_hull_meV_per_atom": 25, "magnetic_order": "ferromagnetic"}, "notes_on_the_results": {"notes": ["By Löwdin's projections, Sb1's p orbital along the axis of Vzz holds 1.29 electrons, and the two across it 1.30 each on average; Sb2's p orbital along the axis of Vzz holds 1.32 electrons, and the two across it 1.31 each on average. These counts move charge from anions to cations, so they compare only between sites with like neighbours, and to about 0.03 electron. In our tests an imbalance of under 0.2 electron followed the gradient poorly.", "At Y, Sc and Zr, a coarser mesh of k-points may change the gradient by up to a quarter, or by 0.04 × 10²¹ V/m² where it is small.", "Where the asymmetry is near 1, Vzz's sign and axis say little.", "The remaining notes are on the crystal's structure and ground state.", "DFT often gives a metal weak moments that the real one lacks, so this one's may not be real."]}, "run_times": {"this_property": ["r²SCAN single point with electric field gradients, 2 runs (6 atoms, spin-polarised): 49 s (1,600 k-points) and 65 s (2,700 k-points) on 16 vCPUs (AMD EPYC).", "r²SCAN single point (6 atoms, 576 k-points, spin-polarised): 69 s on 4 vCPUs (AMD EPYC).", "Together these used 35 vCPU-minutes."]}}